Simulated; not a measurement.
{"material": "amorphous P₀.₈La₀.₂O₂.₃ on monolayer MoS₂", "family": "amorphous insulators on monolayer channels", "design": {"channel": "MoS2", "host": "P", "guest": "La", "share": 0.2, "nitrogen": 0}, "what": "one cell of amorphous P₀.₈La₀.₂O₂.₃", "formula": "La6O69P24", "method": "Quenched from the melt with the learned potential PET-MAD, which also gave the vibrations, and relaxed with its cell in r²SCAN (our DFT code). The gap with vibrations is from one snapshot, so its difference from the gap at rest is noisy. A gap is at Γ. It passes over one filled level for every 20 anions, and up to as many empty ones that are spread over fewer than ten atoms. The optical permittivity is from r²SCAN in VASP.", "check_against_measurements": {"summary": "This method failed its check, against 20 barriers for holes by photoemission on MoS₂ and WS₂ of one or more layers. A change of insulator was 1.31 eV off (root mean square), where 0.5 was allowed and predicting no change gives 1.28. The values were 1.0 eV off, and the worst, one each of TiO₂ and ZnO, 2.5 eV. Three changes of channel on silica were 0.95 eV off, against 0.57. Six conduction edges by internal photoemission were from 0.4 eV too low to 1.4 eV too high. These figures are from before hydrogen was tethered to the anions in the melt. The channel's gap, which the barrier for electrons subtracts, is unchecked, as are the density, the permittivity and the bonds.", "properties": {}}, "caveats": ["By our own rule, a cell is partly crystallised if its cations' strongest Bragg peak is over half a perfect crystal's. Glassy ones have 0.15 to 0.4 of it, and some lie between.", "The hybrid's gaps of these glasses can miss those of real films by about 2 eV either way. Silica's is 9.9 eV against a measured 8.9 (Afanas'ev and Stesmans, 2000)."], "quench_ps": 14.7, "partly_crystallised": false, "density_g_cm3": 2.79, "optical_permittivity_zz": 2.32, "gap_ev": {"r2scan": 5.209, "hse06": 6.663, "dielectric_dependent_pbe0": 9.255, "dielectric_dependent_pbe0_with_vibrations": 9.003}, "cations": {"La": {"anions_around": 7.167, "median_bond_angstrom": 2.458}, "P": {"anions_around": 4.0, "median_bond_angstrom": 1.551}}, "largest_force_left_ev_angstrom": 0.059, "structure_from_learned_potential": {"lattice_angstrom": [[11.663, 0.0, 0.0], [0.0, 11.663, 0.0], [0.0, 0.0, 11.663]], "sites_fractional": [["O", 0.4273, 0.8042, 0.1212], ["O", 0.5072, 0.6416, 0.5446], ["O", 0.2098, 0.6665, 0.7933], ["La", 0.5866, 0.9171, 0.0345], ["La", 0.2225, 0.5586, 0.0317], ["O", 0.1586, 0.1674, 0.2898], ["P", 0.0658, 0.0801, 0.3405], ["P", 0.5386, 0.1226, 0.1998], ["O", 0.7485, 0.4419, 0.3822], ["O", 0.7486, 0.2293, 0.9409], ["P", 0.9665, 0.7773, 0.2705], ["O", 0.0151, 0.5848, 0.9508], ["O", 0.1938, 0.2115, 0.8796], ["P", 0.1486, 0.2479, 0.003], ["O", 0.3279, 0.1278, 0.4174], ["O", 0.2372, 0.3051, 0.6893], ["O", 0.1808, 0.7667, 0.0304], ["O", 0.31, 0.8283, 0.3099], ["O", 0.0512, 0.9366, 0.0202], ["O", 0.399, 0.6209, 0.9483], ["P", 0.358, 0.2899, 0.1369], ["P", 0.1956, 0.8794, 0.2728], ["O", 0.4711, 0.8505, 0.6092], ["O", 0.6071, 0.0686, 0.89], ["O", 0.9113, 0.8629, 0.3405], ["O", 0.4496, 0.6691, 0.7434], ["O", 0.3606, 0.4079, 0.0937], ["O", 0.5866, 0.9061, 0.3807], ["P", 0.1672, 0.188, 0.7472], ["O", 0.101, 0.542, 0.2031], ["P", 0.4463, 0.7265, 0.6189], ["O", 0.003, 0.4786, 0.6678], ["La", 0.0151, 0.3128, 0.5267], ["O", 0.6608, 0.8161, 0.1967], ["La", 0.852, 0.1657, 0.116], ["P", 0.9877, 0.6019, 0.6404], ["P", 0.297, 0.4115, 0.7364], ["O", 0.5604, 0.2723, 0.8322], ["O", 0.3277, 0.2885, 0.2693], ["P", 0.1872, 0.8936, 0.0232], ["O", 0.4318, 0.3934, 0.709], ["O", 0.8402, 0.9508, 0.0404], ["P", 0.5097, 0.2842, 0.7077], ["P", 0.2237, 0.64, 0.6721], ["P", 0.0071, 0.5272, 0.2863], ["P", 0.9393, 0.6592, 0.8856], ["O", 0.4974, 0.7233, 0.3094], ["O", 0.1299, 0.3728, 0.0158], ["O", 0.9035, 0.4617, 0.2297], ["O", 0.1057, 0.7805, 0.2695], ["O", 0.6549, 0.104, 0.1403], ["O", 0.6164, 0.3277, 0.6352], ["O", 0.2805, 0.4411, 0.8559], ["O", 0.8101, 0.6229, 0.8909], ["O", 0.4774, 0.2311, 0.1285], ["O", 0.3254, 0.6328, 0.2123], ["P", 0.7171, 0.2288, 0.6149], ["La", 0.4967, 0.0417, 0.4899], ["O", 0.2553, 0.9642, 0.9476], ["O", 0.4642, 0.0215, 0.1697], ["P", 0.4721, 0.6941, 0.8766], ["O", 0.8996, 0.6384, 0.5565], ["O", 0.9667, 0.6771, 0.7554], ["O", 0.9383, 0.7896, 0.9249], ["O", 0.5992, 0.6378, 0.8906], ["O", 0.8207, 0.2981, 0.5937], ["O", 0.2646, 0.2121, 0.0762], ["O", 0.1511, 0.9667, 0.3603], ["O", 0.6741, 0.1427, 0.5321], ["O", 0.2084, 0.3089, 0.4452], ["O", 0.0334, 0.1141, 0.4582], ["O", 0.9824, 0.0591, 0.247], ["O", 0.694, 0.7189, 0.3868], ["O", 0.7075, 0.673, 0.7076], ["O", 0.0492, 0.1753, 0.0375], ["O", 0.5454, 0.1559, 0.3238], ["O", 0.7219, 0.1682, 0.737], ["P", 0.2591, 0.2226, 0.3665], ["P", 0.6183, 0.7979, 0.317], ["O", 0.7535, 0.3196, 0.1981], ["O", 0.11, 0.6532, 0.5997], ["O", 0.0466, 0.2183, 0.7158], ["O", 0.2068, 0.9402, 0.1575], ["P", 0.7063, 0.6996, 0.8329], ["O", 0.2662, 0.5102, 0.6479], ["P", 0.3948, 0.7377, 0.2239], ["P", 0.9376, 0.8704, 0.0325], ["O", 0.4598, 0.1795, 0.659], ["La", 0.7042, 0.5825, 0.5188], ["O", 0.3074, 0.7122, 0.5967], ["O", 0.7154, 0.8182, 0.8766], ["O", 0.9422, 0.7813, 0.1347], ["O", 0.9429, 0.6521, 0.3032], ["P", 0.6635, 0.1784, 0.8611], ["O", 0.4777, 0.8202, 0.8912], ["O", 0.0296, 0.4848, 0.4048], ["O", 0.2272, 0.0879, 0.7036], ["P", 0.818, 0.3721, 0.2971], ["O", 0.8982, 0.2844, 0.3511]]}, "structure_after_r2scan": {"lattice_angstrom": [[11.72, 0.504, 0.054], [0.504, 12.069, 0.178], [0.054, 0.178, 11.304]], "sites_fractional": [["O", 0.3949, 0.8138, 0.1245], ["O", 0.5302, 0.6293, 0.533], ["O", 0.2203, 0.6415, 0.7872], ["La", 0.5194, 0.9264, 0.0077], ["La", 0.2312, 0.5614, 0.0207], ["O", 0.162, 0.1542, 0.3086], ["P", 0.0657, 0.0798, 0.3604], ["P", 0.5365, 0.1248, 0.2164], ["O", 0.7906, 0.4444, 0.4055], ["O", 0.7517, 0.2239, 0.9516], ["P", 0.9561, 0.7896, 0.2579], ["O", 0.0246, 0.6213, 0.9479], ["O", 0.1795, 0.2064, 0.8996], ["P", 0.1406, 0.268, 0.0173], ["O", 0.3216, 0.1194, 0.4545], ["O", 0.2612, 0.2821, 0.7127], ["O", 0.1979, 0.7723, 0.0147], ["O", 0.2958, 0.8098, 0.3244], ["O", 0.0734, 0.9474, 0.989], ["O", 0.4239, 0.6005, 0.9545], ["P", 0.3453, 0.2941, 0.1635], ["P", 0.1813, 0.8712, 0.2897], ["O", 0.4507, 0.8204, 0.6049], ["O", 0.6138, 0.0742, 0.908], ["O", 0.8785, 0.8707, 0.3145], ["O", 0.4613, 0.638, 0.7378], ["O", 0.3407, 0.4122, 0.129], ["O", 0.5709, 0.8851, 0.3731], ["P", 0.1593, 0.201, 0.7606], ["O", 0.1008, 0.5517, 0.1901], ["P", 0.45, 0.6978, 0.6102], ["O", 0.9501, 0.517, 0.6438], ["La", 0.9893, 0.3265, 0.5257], ["O", 0.6256, 0.8255, 0.1628], ["La", 0.846, 0.1746, 0.1409], ["P", 0.9837, 0.6324, 0.6209], ["P", 0.3151, 0.3886, 0.7388], ["O", 0.5746, 0.2667, 0.8245], ["O", 0.316, 0.2776, 0.299], ["P", 0.2028, 0.8936, 0.0239], ["O", 0.4408, 0.3656, 0.6811], ["O", 0.8651, 0.9861, 0.03], ["P", 0.5207, 0.2555, 0.699], ["P", 0.2304, 0.611, 0.6635], ["P", 0.004, 0.5426, 0.2726], ["P", 0.9471, 0.6939, 0.875], ["O", 0.4935, 0.7145, 0.2956], ["O", 0.1312, 0.3904, 0.0007], ["O", 0.9037, 0.481, 0.2171], ["O", 0.09, 0.7845, 0.2955], ["O", 0.6565, 0.1217, 0.1672], ["O", 0.6222, 0.2738, 0.6112], ["O", 0.3195, 0.4245, 0.8602], ["O", 0.8212, 0.662, 0.8848], ["O", 0.4682, 0.2379, 0.1508], ["O", 0.3224, 0.6324, 0.2076], ["P", 0.7264, 0.1724, 0.6116], ["La", 0.4957, 0.014, 0.5062], ["O", 0.2868, 0.9642, 0.9726], ["O", 0.4666, 0.035, 0.1732], ["P", 0.4795, 0.6753, 0.8712], ["O", 0.9172, 0.7004, 0.53], ["O", 0.9779, 0.703, 0.7401], ["O", 0.9398, 0.8229, 0.9038], ["O", 0.6159, 0.6457, 0.8845], ["O", 0.8254, 0.226, 0.5632], ["O", 0.2571, 0.2285, 0.0951], ["O", 0.1478, 0.9595, 0.3814], ["O", 0.6824, 0.074, 0.5579], ["O", 0.1842, 0.2939, 0.4691], ["O", 0.0296, 0.1179, 0.4783], ["O", 0.9867, 0.0603, 0.2633], ["O", 0.697, 0.7099, 0.3399], ["O", 0.713, 0.7047, 0.6962], ["O", 0.0413, 0.2145, 0.0698], ["O", 0.5303, 0.1397, 0.3483], ["O", 0.7444, 0.1486, 0.7502], ["P", 0.2478, 0.2097, 0.3943], ["P", 0.6038, 0.7924, 0.2894], ["O", 0.7504, 0.3518, 0.2056], ["O", 0.118, 0.6341, 0.5889], ["O", 0.0517, 0.2692, 0.724], ["O", 0.1852, 0.9271, 0.1672], ["P", 0.705, 0.7246, 0.8263], ["O", 0.2606, 0.4803, 0.647], ["P", 0.3809, 0.7336, 0.2238], ["P", 0.9566, 0.8979, 0.0134], ["O", 0.469, 0.151, 0.6795], ["La", 0.7358, 0.6129, 0.5055], ["O", 0.3183, 0.6676, 0.582], ["O", 0.687, 0.838, 0.8722], ["O", 0.9707, 0.8068, 0.1171], ["O", 0.9332, 0.6666, 0.2758], ["P", 0.6749, 0.1718, 0.8712], ["O", 0.4532, 0.7975, 0.8729], ["O", 0.0234, 0.5015, 0.397], ["O", 0.1916, 0.0901, 0.7191], ["P", 0.8344, 0.3897, 0.291], ["O", 0.9234, 0.2931, 0.3218]]}, "run_times": ["r²SCAN and HSE06 on the channel in our DFT code, 2 runs (3 to 12 atoms): 8 to 30 s each on 16 vCPUs (AMD EPYC, Intel Xeon).", "melt, quench and vibrations of the glass with PET-MAD, 6 runs (99 atoms): 812 to 2,364 s each on 4 vCPUs (AMD EPYC, Intel Xeon).", "r²SCAN relaxation of the glass in our DFT code, 6 runs (99 atoms): 220 to 445 s each on 16 vCPUs (AMD EPYC).", "levels of the glass in our DFT code, once with HSE06 and twice with dielectric-dependent PBE0, 6 runs (99 atoms): 234 to 857 s each on 16 vCPUs (AMD EPYC, Intel Xeon).", "melt and quench of the film with PET-MAD, 16 runs (131 atoms): 2,027 to 2,880 s each on 4 vCPUs (AMD EPYC).", "relaxation of the sheet on the film with PET-MAD and D3, 16 runs (167 atoms): 329 to 934 s each on 4 vCPUs (AMD EPYC).", "r²SCAN+rVV10 relaxation of the stack in our DFT code, 16 runs (167 atoms): 73 to 300 s each on 16 vCPUs (AMD EPYC, Intel Xeon)."]}